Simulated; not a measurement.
{"formula": "Sc4GaSbO", "space_group": "Cmcm", "property": "Mössbauer parameters", "of": {"nucleus": "121Sb"}, "method": {"name": "r²SCAN", "program": "dft", "known_error": "In our tests its isomer shifts missed 16 measured ones by 0.5 mm/s on average, and its quadrupole couplings missed 83 measured ones of various elements, three of them Sb's, by 10% in the median."}, "notes": ["The parameters are for atoms at rest. Velocities are for the γ ray of 37.13 keV. The coupling is eQVzz, for the ground level's tabulated quadrupole moment Q of −543 mb (Stone, IAEA, INDC(NDS)-0833, 2021).", "The hyperfine field rests on the calculated magnetic order, leaves out its orbital and dipolar parts, and isn't given as a value. At Sb in Pd₂MnSb it was 15% too large (Phys. Rev. C 13, OSTI 7362589).", "The isomer shift is against InSb, from the density at the nucleus by a straight line that is fitted to the measured shifts of 16 sites. In our tests that line put InSb itself at +0.47 mm/s, and not at zero. How well it ranks similar crystals hasn't been tested.", "Spin–orbit coupling is left out, which can move the gradients at and beside Sb. In our tests it moved some heavy elements' by next to nothing, and Bi's in Bi₂Se₃ by over half.", "The gradients are those of the magnetic state, whose order, uneven filling of the orbitals or slight distortion can give a site a gradient or an asymmetry that the structure's symmetry forbids."], "caution": "The crystal's structure or ground state is in some doubt; see the notes after the results.", "structure": {"cell": {"a": 5.971, "b": 15.127, "c": 5.979}, "sites": [["Sc", "4c", 0, 0.0741, 0.25], ["Sc", "4c", 0, 0.4133, 0.25], ["Sc", "8d", 0.25, 0.25, 0], ["Ga", "4c", 0, 0.886, 0.25], ["Sb", "4c", 0, 0.6066, 0.25], ["O", "4c", 0, 0.2533, 0.25]], "relaxed_in": "r²SCAN", "starting_structure": "a calculated one from the Alexandria database"}, "values": {"sites": {"Sb": {"isomer_shift_mm_per_s": 1.9, "quadrupole_coupling_mm_per_s": 1.49, "Vzz_1e21_V_per_m2": -3.4, "asymmetry": 0.12, "Vzz_axis": "along b (towards a neighbouring Sc)", "contact_hyperfine_field_T": null}}}, "ground_state": {"method": "r²SCAN", "program": "dft", "energy_above_hull_meV_per_atom": 81, "magnetic_order": "ferromagnetic"}, "notes_on_the_results": {"notes": ["At Sb the calculation gives a contact hyperfine field of −10.3 T, counted as positive along the crystal's net spin moment.", "By Löwdin's projections, Sb's valence shell holds 1.55 s and 4.04 p electrons, of which the p orbital along the axis of Vzz holds 1.37 electrons, and the two across it 1.34 each on average. These counts move charge from anions to cations, so they compare only between sites with like neighbours, and to about 0.03 electron. In our tests an imbalance of under 0.2 electron followed the gradient poorly. In a few test crystals an s electron was worth about −19 mm/s of shift, and a p electron +1.", "The remaining notes are on the crystal's structure and ground state.", "DFT often gives a metal weak moments that the real one lacks, so this one's may not be real."]}, "run_times": {"this_property": ["r²SCAN single point with electric field gradients, 2 runs (14 atoms, spin-polarised): 40 s (420 k-points) and 80 s (864 k-points) on 16 vCPUs (Intel Xeon).", "r²SCAN single point (14 atoms, 480 k-points, spin-polarised): 64 s on 16 vCPUs (Intel Xeon).", "Together these used 49 vCPU-minutes."]}}